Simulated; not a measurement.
{"material": "amorphous SiO₂/largely crystalline HfO₂ with an oxide layer of 75% Sr and 25% In", "family": "dipole layers between amorphous silica and largely crystalline hafnia", "design": {"dopant": "Sr", "codopant": "In", "share": 25}, "added_cations_1e14_per_cm2": {"In": 1.81, "Sr": 5.44}, "method": "Learned potentials made this structure. NEP89 quenched the two films, and PET-MAD relaxed them, and then, with every mass set to 25 u, melted the middle of the stack at 5000 K, held it at 3200 K for 4.5 ps, cooled it to 1400 K in 9 ps and then to 100 K, and relaxed it. r²SCAN at 500 eV (PAW, Γ point, dipole correction) then relaxed it for up to 12 steps, towards 0.12 eV/Å. Atoms tagged 0 stayed where the potentials put them, and those tagged 2 moved as one body. The undoped stacks' and crystalline oxides' values were calculated beforehand in the DFT code, with the same PAW files. A threshold shift is the vacuum step of a blank, which is the same stack with a layer of HfO₂, less this stack's.", "check_against_measurements": "This method missed its check: for six elements, differences between mean shifts were 0.32 V off, where 0.25 was allowed and predicting no change gives 0.44. That supports a large change's direction, and not its size. The other quantities are unchecked. No measured shift was compared for In. Measured with Sr alone, in other stacks: the most negative of five caps of unknown dose (Kirsch et al., Applied Physics Letters, 2008), whose shifts were 0.25 to 0.6 V in size (Sivasubramani et al., VLSI Symposium 2007).", "limits": "There is no silicon channel, gate metal or fixed charge, and the layer was put at the interface by hand. The potentials have no explicit long-range electrostatics. PET-MAD's energies favour large dipoles more than r²SCAN's do, so it probably exaggerates differences between layers. The slab's free faces can set its gap. The melt's height is fixed by an assumed volume for each oxide, which the added thickness mostly repeats.", "note": "This is one small glass. Its step scatters from glass to glass by 0.6 to 1.2 V, depending on the layer, so only the mean of many is a prediction. A state's shares are as the DFT code divides it among the atoms, and another division would give other shares.", "zero_of_the_shifts": "The blank only adds HfO₂ to HfO₂, which should shift nothing, yet its vacuum step lies 0.26 ± 0.05 V from that of the stack with no layer, for an unknown cause. So the zero of these shifts is unsure by about that much, and those from the blank were mostly more negative than the measured ones.", "threshold_shift_of_all_cells_V": {"mean": -1.067, "standard_error": 0.08, "cells": 127, "mean_from_the_stack_with_no_layer": -0.805}, "r2SCAN": {"vacuum_step_hafnia_less_silica_eV": -1.848, "slab_gap_eV": 3.193, "highest_filled_state_shares": {"Si": 0.03, "O": 0.93, "Hf": 0.0, "In": 0.0, "Sr": 0.04}, "lowest_empty_state_shares": {"Si": 0.02, "O": 0.53, "Hf": 0.08, "In": 0.3, "Sr": 0.06}, "threshold_shift_V": 0.429, "largest_force_left_eV_per_angstrom": 0.078, "dopants": {"In": {"effective_coordination_number": 4.06, "oxygen_bond_angstrom": 2.1, "share_of_its_oxygens_on_Si": 0.44, "share_of_its_oxygens_on_Hf": 0.67}, "Sr": {"effective_coordination_number": 5.45, "oxygen_bond_angstrom": 2.535, "share_of_its_oxygens_on_Si": 0.7, "share_of_its_oxygens_on_Hf": 0.3}}, "Si_O_Si_bridges": 43, "oxygens_on_one_Si": 11, "O_O_bonds": 0}, "structure_from_the_learned_potentials": {"cell_angstrom": [10.5, 10.5, 29.0], "elements": "Si O O Si Si Si Si O O Si Si O Si O O O O O O Si O O Si O O O O Si O Si O Si O O O O O O Si O O O Si O Si O Si Si O Si O Si Si O O Si O O O O O O O Si O Si O O O O O O O O O Hf Hf Hf O O O Hf O Hf O Hf O Hf Hf Hf O O O Hf O O Hf Hf O O Hf Hf O O O Hf O O Hf O O Hf O O O O O Hf Hf O O Hf O O Hf O O Hf Hf O O O O O O O O O O O Hf O O O In Sr In Sr Sr Sr O O O O O O O Sr O Sr O", "tags": "00011000001101010111011001100101111101110100111110001101111001001010101012121222221222212211211211212121112211121121212211221222211121121121112211111111111111111", "positions_angstrom": [[0.76, 0.581, 5.861], [4.452, 4.374, 8.027], [8.65, 3.185, 6.75], [3.94, 5.462, 14.396], [9.703, 4.714, 10.549], [4.683, 7.5, 6.56], [5.706, 1.906, 5.953], [0.191, 9.733, 6.567], [2.17, 0.05, 5.208], [8.631, 1.666, 6.161], [6.212, 7.116, 10.572], [4.68, 6.719, 10.183], [9.533, 9.768, 7.71], [10.07, 3.319, 13.756], [4.379, 6.017, 5.947], [0.413, 3.878, 11.378], [1.183, 1.844, 6.786], [8.777, 9.926, 11.621], [8.528, 3.837, 11.342], [7.698, 0.304, 12.518], [5.341, 3.475, 5.689], [5.567, 9.998, 9.3], [6.434, 5.305, 13.034], [3.704, 10.429, 7.463], [3.813, 7.754, 7.916], [3.281, 2.551, 12.765], [9.861, 6.244, 10.9], [9.352, 4.511, 7.354], [2.787, 3.875, 6.05], [2.773, 7.377, 16.431], [4.206, 8.718, 5.57], [9.48, 2.824, 12.239], [10.07, 10.061, 9.247], [5.488, 4.032, 12.537], [7.325, 10.096, 13.896], [6.25, 0.558, 11.734], [7.197, 1.58, 5.41], [6.069, 8.554, 11.328], [3.226, 4.389, 9.086], [6.782, 6.161, 11.726], [8.646, 0.603, 7.403], [3.609, 4.009, 10.593], [1.56, 3.396, 6.997], [2.054, 3.38, 8.543], [3.372, 7.186, 9.339], [5.341, 6.215, 13.955], [2.412, 9.042, 11.514], [3.891, 3.888, 12.176], [2.459, 8.257, 10.082], [7.62, 7.162, 7.709], [9.89, 1.242, 5.168], [4.726, 0.668, 8.493], [5.348, 9.977, 10.912], [3.162, 5.165, 12.94], [8.622, 8.436, 7.706], [10.082, 10.47, 10.827], [7.123, 6.972, 9.248], [3.986, 1.459, 9.623], [4.097, 4.103, 15.174], [9.582, 4.357, 8.95], [0.354, 4.46, 6.718], [10.122, 1.559, 11.211], [4.675, 0.869, 5.233], [4.265, 4.461, 6.402], [1.1, 10.054, 11.336], [3.661, 10.243, 5.838], [2.506, 5.836, 9.118], [8.454, 5.859, 7.125], [2.24, 8.122, 12.768], [5.608, 1.663, 7.57], [8.26, 1.785, 12.878], [6.298, 7.531, 6.822], [7.11, 2.84, 19.027], [6.539, 1.503, 23.83], [10.096, 8.512, 20.198], [5.101, 1.502, 22.304], [6.211, 4.774, 18.317], [10.357, 4.998, 22.3], [6.214, 10.251, 22.017], [8.984, 4.996, 23.768], [3.688, 6.758, 21.825], [10.351, 1.502, 22.301], [1.498, 8.422, 16.392], [5.099, 8.504, 22.31], [3.686, 10.255, 21.822], [7.687, 10.251, 23.402], [8.946, 3.242, 21.817], [3.667, 6.66, 19.662], [7.689, 6.75, 23.403], [7.69, 3.247, 23.4], [2.445, 6.468, 17.746], [7.652, 5.196, 19.697], [3.728, 8.507, 23.782], [0.858, 4.909, 18.149], [9.774, 1.447, 20.055], [8.939, 6.752, 21.818], [3.477, 10.296, 19.746], [8.724, 10.066, 19.698], [1.287, 8.502, 23.829], [2.031, 10.266, 18.259], [2.437, 6.752, 23.407], [8.832, 3.37, 19.737], [6.222, 3.25, 22.009], [4.816, 8.586, 20.119], [2.345, 5.055, 19.754], [3.419, 3.275, 19.661], [0.973, 3.25, 22.009], [6.545, 4.998, 23.83], [0.84, 1.555, 18.326], [7.644, 8.21, 19.294], [4.066, 8.317, 16.612], [2.438, 3.25, 23.404], [4.858, 4.927, 20.187], [6.825, 8.744, 16.413], [0.966, 6.752, 22.016], [10.25, 6.78, 18.223], [0.964, 10.253, 22.016], [8.905, 6.734, 19.734], [2.434, 10.253, 23.406], [8.98, 8.502, 23.773], [10.011, 3.214, 18.142], [5.887, 1.558, 18.05], [3.73, 1.502, 23.779], [3.695, 3.248, 21.821], [5.906, 8.657, 18.06], [6.214, 6.753, 22.019], [1.293, 4.999, 23.829], [10.351, 8.503, 22.302], [5.106, 4.999, 22.306], [6.704, 1.665, 16.318], [4.772, 1.482, 20.138], [2.329, 8.298, 19.75], [8.936, 10.253, 21.816], [4.025, 0.353, 14.899], [0.352, 4.846, 16.152], [6.54, 8.501, 23.832], [7.516, 4.768, 16.885], [7.164, 0.064, 18.634], [1.287, 1.505, 23.831], [4.744, 3.317, 18.075], [0.853, 8.517, 18.433], [2.046, 3.22, 17.998], [3.733, 5.001, 23.774], [8.98, 1.497, 23.775], [8.943, 4.361, 15.434], [5.51, 2.08, 14.25], [2.72, 10.306, 16.242], [5.343, 8.785, 14.396], [0.857, 6.18, 12.674], [2.04, 1.907, 10.732], [7.647, 4.882, 13.932], [3.825, 9.924, 11.538], [10.175, 4.969, 20.108], [5.291, 6.639, 18.307], [9.971, 10.087, 18.126], [1.064, 1.194, 16.339], [2.207, 1.567, 19.913], [1.815, 3.012, 14.961], [2.906, 6.516, 15.076], [8.396, 10.473, 16.02], [4.631, 10.389, 18.039]]}, "structure_after_r2SCAN": {"cell_angstrom": [10.5, 10.5, 29.0], "elements": "Si O O Si Si Si Si O O Si Si O Si O O O O O O Si O O Si O O O O Si O Si O Si O O O O O O Si O O O Si O Si O Si Si O Si O Si Si O O Si O O O O O O O Si O Si O O O O O O O O O Hf Hf Hf O O O Hf O Hf O Hf O Hf Hf Hf O O O Hf O O Hf Hf O O Hf Hf O O O Hf O O Hf O O Hf O O O O O Hf Hf O O Hf O O Hf O O Hf Hf O O O O O O O O O O O Hf O O O In Sr In Sr Sr Sr O O O O O O O Sr O Sr O", "tags": "00011000001101010111011001100101111101110100111110001101111001001010101012121222221222212211211211212121112211121121212211221222211121121121112211111111111111111", "positions_angstrom": [[0.76, 0.581, 5.861], [4.452, 4.374, 8.027], [8.65, 3.185, 6.75], [3.978, 5.058, 14.314], [9.73, 4.61, 10.561], [4.683, 7.5, 6.56], [5.706, 1.906, 5.953], [0.191, 9.733, 6.567], [2.17, 0.05, 5.208], [8.631, 1.666, 6.161], [6.216, 7.03, 10.549], [4.685, 6.655, 10.152], [9.533, 9.768, 7.71], [10.132, 3.027, 13.648], [4.379, 6.017, 5.947], [0.456, 3.736, 11.296], [1.183, 1.844, 6.786], [8.812, 9.747, 11.575], [8.557, 3.672, 11.296], [7.69, 0.132, 12.411], [5.341, 3.475, 5.689], [5.562, 9.93, 9.212], [6.493, 5.107, 12.984], [3.704, 10.429, 7.463], [3.813, 7.754, 7.916], [3.391, 2.28, 12.589], [9.885, 6.115, 11.009], [9.352, 4.511, 7.354], [2.787, 3.875, 6.05], [2.624, 6.894, 16.208], [4.206, 8.718, 5.57], [9.491, 2.624, 12.157], [10.146, 9.984, 9.224], [5.617, 3.786, 12.464], [7.19, 9.881, 13.722], [6.305, 0.498, 11.574], [7.197, 1.58, 5.41], [6.085, 8.485, 11.264], [3.234, 4.372, 9.076], [6.726, 6.056, 11.71], [8.646, 0.603, 7.403], [3.709, 3.895, 10.509], [1.56, 3.396, 6.997], [2.054, 3.38, 8.543], [3.381, 7.148, 9.328], [5.354, 5.895, 13.972], [2.475, 8.959, 11.564], [4.029, 3.623, 12.052], [2.468, 8.173, 10.137], [7.62, 7.162, 7.709], [9.89, 1.242, 5.168], [4.726, 0.668, 8.493], [5.365, 9.908, 10.82], [3.276, 4.866, 12.822], [8.622, 8.436, 7.706], [10.125, 10.31, 10.814], [7.145, 6.913, 9.242], [4.038, 1.384, 9.692], [4.162, 3.692, 15.07], [9.582, 4.357, 8.95], [0.354, 4.46, 6.718], [10.124, 1.404, 11.137], [4.675, 0.869, 5.233], [4.265, 4.461, 6.402], [1.126, 9.928, 11.401], [3.661, 10.243, 5.838], [2.5, 5.806, 9.137], [8.454, 5.859, 7.125], [2.4, 8.05, 12.849], [5.608, 1.663, 7.57], [8.282, 1.584, 12.821], [6.298, 7.531, 6.822], [6.963, 2.263, 18.797], [6.398, 0.892, 23.573], [9.982, 7.904, 19.947], [4.96, 0.89, 22.047], [6.085, 4.172, 18.02], [10.216, 4.386, 22.043], [6.073, 9.639, 21.76], [8.843, 4.385, 23.511], [3.547, 6.146, 21.568], [10.21, 0.89, 22.044], [1.306, 7.875, 16.089], [4.958, 7.892, 22.053], [3.545, 9.644, 21.565], [7.546, 9.639, 23.145], [8.805, 2.63, 21.56], [3.58, 6.092, 19.407], [7.548, 6.138, 23.145], [7.549, 2.635, 23.143], [2.29, 6.072, 17.581], [7.531, 4.612, 19.394], [3.587, 7.896, 23.525], [0.743, 4.328, 17.966], [9.657, 0.851, 19.794], [8.799, 6.14, 21.56], [3.349, 9.69, 19.478], [8.619, 9.464, 19.44], [1.146, 7.891, 23.572], [1.924, 9.673, 17.961], [2.296, 6.14, 23.15], [8.69, 2.778, 19.48], [6.082, 2.639, 21.752], [4.71, 7.95, 19.867], [2.248, 4.47, 19.474], [3.308, 2.669, 19.4], [0.832, 2.638, 21.752], [6.404, 4.386, 23.573], [0.702, 0.962, 18.083], [7.54, 7.615, 18.998], [3.905, 7.848, 16.312], [2.298, 2.638, 23.146], [4.74, 4.342, 19.923], [6.704, 8.246, 16.138], [0.825, 6.14, 21.759], [10.125, 6.188, 17.988], [0.823, 9.641, 21.759], [8.775, 6.142, 19.478], [2.294, 9.641, 23.149], [8.839, 7.89, 23.515], [9.888, 2.646, 17.899], [5.76, 0.954, 17.827], [3.589, 0.891, 23.521], [3.554, 2.637, 21.564], [5.812, 8.075, 17.783], [6.074, 6.141, 21.762], [1.152, 4.388, 23.572], [10.21, 7.891, 22.045], [4.965, 4.388, 22.048], [6.6, 1.107, 16.125], [4.646, 0.895, 19.9], [2.214, 7.765, 19.567], [8.795, 9.641, 21.558], [3.803, 0.09, 14.751], [0.363, 4.353, 15.996], [6.399, 7.889, 23.575], [7.421, 4.156, 16.622], [7.069, -0.513, 18.402], [1.146, 0.894, 23.574], [4.612, 2.711, 17.819], [0.761, 7.911, 18.212], [1.93, 2.613, 17.748], [3.592, 4.389, 23.517], [8.839, 0.885, 23.518], [8.959, 3.95, 15.244], [5.459, 1.684, 14.095], [2.427, 9.758, 15.873], [5.193, 8.497, 14.142], [1.015, 5.996, 12.655], [1.994, 1.833, 10.614], [7.789, 4.816, 13.812], [3.881, 9.831, 11.529], [10.044, 4.374, 19.876], [5.158, 6.048, 17.997], [9.871, 9.48, 17.889], [0.81, 0.647, 16.079], [2.086, 0.949, 19.651], [1.866, 2.542, 14.869], [2.757, 5.942, 14.929], [8.326, 9.986, 15.824], [4.55, 9.773, 17.84]]}, "run_times": ["melt and quench of 2 cells with the learned potential PET-MAD, 64 runs (161 atoms): 3,834 to 8,552 s each on 4 vCPUs (AMD EPYC).", "r²SCAN relaxation, 128 runs (161 atoms): 103 to 1,333 s each on 16 vCPUs (AMD EPYC, Intel Xeon).", "HSE06 single point, 4 runs (161 atoms): 414 to 574 s each on 16 vCPUs (AMD EPYC)."]}